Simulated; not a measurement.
{"formula": "BaNi6P2", "space_group": "P4/mmm", "property": "magnetic ground state among collinear orders", "method": {"name": "r²SCAN", "program": "dft", "known_error": "On metals of V to Ni other than oxides and halides in our tests, it told rightly whether a magnet has a net moment or is an antiferromagnet in 82 of 96, made strong magnets' net moments 14% too large on average, and gave moments to 13 of 22 that have no magnetic order. Its competing phases and elements may have used any of our builds. Put on one zero, their energies agreed within 0.13 meV per atom in nine of ten, but about one magnetic run in fifty ended in another state."}, "notes": ["The moments are spins alone, and a site's is that within a sphere whose radius is about 0.4 of its atom's shortest bond.", "A label such as Ni1 counts that element's sites, in the structure's order.", "Moments that are too large can reverse the polarisation's sign, as they do in iron.", "In our tests r²SCAN made most magnetic metals' net moments too large, a few by over half. A weak moment can be several times too large, and even a large one may not be real."], "caution": "Some of these results are doubtful; see the notes after them.", "structure": {"cell": {"a": 3.867, "c": 8.927}, "sites": [["Ba", "1a", 0, 0, 0], ["Ni", "1b", 0, 0, 0.5], ["Ni", "1d", 0.5, 0.5, 0.5], ["Ni", "4i", 0, 0.5, 0.3336], ["P", "2h", 0.5, 0.5, 0.2201]], "relaxed_in": "r²SCAN", "starting_structure": "a calculated one from the Alexandria database"}, "values": {"magnetic_order": "ferromagnetic", "kind_of_order_is_decided_in_this_method": false, "net_moment_μB_per_formula_unit": 1.8, "magnetisation_T": 0.16, "site_moments_μB": {"Ni1": 0.83, "Ni2": 0.05, "Ni3": 0.25}, "spin_polarisation_at_fermi_level_percent": -30, "list_of_orders": [{"order": "parallel spins", "energy_meV_per_magnetic_atom": 0}, {"order": "spins opposed in none of the Ni1–Ni1 pairs at 3.87 Å, none at 5.47 Å and all at 8.93 Å", "energy_meV_per_magnetic_atom": 0.0}, {"order": "spins opposed in half of the Ni1–Ni1 pairs at 3.87 Å, all at 5.47 Å and none at 8.93 Å", "energy_meV_per_magnetic_atom": 6.3}, {"order": "spins opposed in half of the Ni1–Ni1 pairs at 3.87 Å, half at 5.47 Å and none at 8.93 Å", "energy_meV_per_magnetic_atom": 9.1}, {"order": "spins opposed in all of the Ni1–Ni1 pairs at 3.87 Å, none at 5.47 Å and none at 8.93 Å", "energy_meV_per_magnetic_atom": 9.5}]}, "ground_state": {"method": "r²SCAN", "program": "dft", "energy_above_hull_meV_per_atom": 91}, "notes_on_the_results": {"notes": ["By their coarse meshes of k-points, the list's energies can be several meV off.", "The polarisation is averaged over about 0.1 eV, and is negative since it favours the minority spin.", "The magnetic order is undecided, since the lowest states are too close to rank with confidence. One of them has opposed spins and no net moment, and the values are for another.", "This is the lowest state found from eight collinear starts. The list's distances and energies, per magnetic atom, are from rougher runs with fewer k-points, on the structure relaxed from parallel spins. With the full k-points, and relaxed only where that promised a gain, the best other state lies within 0.1 meV per magnetic atom of it. The list leaves out further states, from +11.1 up. The atoms that count as magnetic here are 1/6 of the Ni."]}}